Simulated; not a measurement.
{"material": "amorphous SiO₂/largely crystalline HfO₂ with an oxide layer of 75% Ta and 25% Cs", "family": "dipole layers between amorphous silica and largely crystalline hafnia", "design": {"dopant": "Ta", "codopant": "Cs", "share": 25}, "added_cations_1e14_per_cm2": {"Cs": 1.81, "Ta": 5.44}, "method": "Learned potentials made this structure. NEP89 quenched the two films, and PET-MAD relaxed them, and then, with every mass set to 25 u, melted the middle of the stack at 5000 K, held it at 3200 K for 4.5 ps, cooled it to 1400 K in 9 ps and then to 100 K, and relaxed it. r²SCAN at 500 eV (PAW, Γ point, dipole correction) then relaxed it for up to 12 steps, towards 0.12 eV/Å. Atoms tagged 0 stayed where the potentials put them, and those tagged 2 moved as one body. The undoped stacks' and crystalline oxides' values were calculated beforehand in the DFT code, with the same PAW files. A threshold shift is the vacuum step of a blank, which is the same stack with a layer of HfO₂, less this stack's.", "check_against_measurements": "This method missed its check: for six elements, differences between mean shifts were 0.32 V off, where 0.25 was allowed and predicting no change gives 0.44. That supports a large change's direction, and not its size. The other quantities are unchecked. No measured shift was compared for Cs.", "limits": "There is no silicon channel, gate metal or fixed charge, and the layer was put at the interface by hand. The potentials have no explicit long-range electrostatics. PET-MAD's energies favour large dipoles more than r²SCAN's do, so it probably exaggerates differences between layers. The slab's free faces can set its gap. The melt's height is fixed by an assumed volume for each oxide, which the added thickness mostly repeats.", "note": "This is one small glass. Its step scatters from glass to glass by 0.6 to 1.2 V, depending on the layer, so only the mean of many is a prediction. A state's shares are as the DFT code divides it among the atoms, and another division would give other shares.", "zero_of_the_shifts": "The blank only adds HfO₂ to HfO₂, which should shift nothing, yet its vacuum step lies 0.26 ± 0.05 V from that of the stack with no layer, for an unknown cause. So the zero of these shifts is unsure by about that much, and those from the blank were mostly more negative than the measured ones.", "threshold_shift_of_all_cells_V": {"mean": -0.837, "standard_error": 0.093, "cells": 128, "mean_from_the_stack_with_no_layer": -0.572}, "r2SCAN": {"vacuum_step_hafnia_less_silica_eV": -0.274, "slab_gap_eV": 3.322, "highest_filled_state_shares": {"O": 0.95, "Si": 0.0, "Hf": 0.05, "Cs": 0.0, "Ta": 0.0}, "lowest_empty_state_shares": {"O": 0.37, "Si": 0.04, "Hf": 0.0, "Cs": 0.01, "Ta": 0.57}, "threshold_shift_V": -1.154, "largest_force_left_eV_per_angstrom": 0.094, "dopants": {"Cs": {"effective_coordination_number": 7.06, "oxygen_bond_angstrom": 3.225, "share_of_its_oxygens_on_Si": 0.53, "share_of_its_oxygens_on_Hf": 0.41}, "Ta": {"effective_coordination_number": 4.94, "oxygen_bond_angstrom": 1.932, "share_of_its_oxygens_on_Si": 0.28, "share_of_its_oxygens_on_Hf": 0.48}}, "Si_O_Si_bridges": 44, "oxygens_on_one_Si": 8, "O_O_bonds": 0}, "structure_from_the_learned_potentials": {"cell_angstrom": [10.5, 10.5, 30.0], "elements": "O Si Si Si O O O Si O O O Si Si O Si O Si Si Si O Si O O Si O O O Si Si O O O O O Si O O Si O O Si O O O O Si O O Si O O O O Si O Si O O O Si Si O O Si O O O O O O O O O O O O O O O Hf O O O Hf O O O Hf O O Hf O Hf O O O O Hf O O O Hf O O Hf O O Hf Hf Hf O O O Hf O Hf O O O O O Hf Hf Hf Hf O O O Hf Hf O O Hf O O O Hf Hf Hf O Hf O O O O Cs Ta O O O O O O O Ta Ta O O O O Ta Cs O Ta O O O Ta", "tags": "001111000001101110010001101001100011101001111100110101001111100011011110122121111112121212212111211222211221211221212212121221111222122211212221111111111111111111111111", "positions_angstrom": [[3.377, 3.662, 5.959], [4.443, 4.417, 6.943], [7.321, 6.553, 9.219], [10.154, 0.398, 13.061], [6.859, 6.479, 14.922], [2.396, 6.614, 12.041], [4.053, 10.207, 8.408], [3.452, 9.07, 7.405], [10.32, 10.194, 5.773], [0.429, 7.787, 7.056], [9.6, 4.135, 7.271], [3.424, 10.018, 12.163], [4.882, 0.223, 9.65], [0.727, 4.237, 5.316], [5.278, 4.292, 12.445], [4.541, 1.783, 9.856], [1.324, 7.722, 11.478], [1.226, 7.245, 8.405], [0.24, 4.218, 8.389], [3.953, 4.86, 13.193], [5.361, 7.169, 6.888], [0.87, 9.965, 8.228], [9.397, 2.346, 5.282], [8.875, 8.134, 11.707], [1.001, 1.237, 9.866], [4.699, 8.564, 6.501], [7.693, 2.51, 9.552], [9.644, 3.925, 5.684], [10.428, 0.563, 8.903], [9.434, 9.678, 12.157], [9.042, 0.182, 9.634], [4.219, 6.012, 6.82], [7.773, 5.666, 7.915], [6.551, 6.678, 5.896], [1.687, 1.8, 11.194], [4.901, 4.153, 10.885], [9.915, 3.922, 9.801], [0.819, 9.331, 6.728], [5.745, 2.888, 13.074], [2.749, 7.837, 8.243], [1.814, 3.294, 6.162], [8.189, 7.695, 10.174], [2.878, 1.03, 11.944], [4.086, 9.846, 13.594], [6.522, 5.297, 12.664], [3.555, 6.443, 13.221], [6.019, 4.172, 6.551], [0.948, 5.666, 8.501], [7.628, 0.929, 9.898], [6.439, 0.136, 9.177], [9.992, 1.498, 7.65], [10.303, 7.352, 12.068], [1.41, 1.772, 5.752], [3.946, 3.276, 9.923], [2.364, 9.515, 6.277], [7.235, 5.285, 6.406], [0.828, 7.49, 16.538], [2.44, 3.172, 10.64], [0.911, 7.756, 9.915], [8.345, 3.779, 10.395], [6.51, 6.752, 13.368], [4.112, 3.984, 8.468], [5.928, 7.349, 8.415], [10.37, 1.303, 6.068], [7.683, 7.704, 12.731], [8.248, 3.213, 11.937], [1.483, 3.366, 7.76], [7.198, 0.716, 11.49], [4.52, 9.83, 10.956], [7.533, 5.213, 10.227], [2.053, 9.113, 11.899], [8.346, 4.826, 5.289], [8.215, 8.576, 16.75], [3.343, 5.346, 22.9], [10.342, 0.094, 22.897], [7.018, 1.51, 19.162], [6.841, 7.873, 22.71], [5.053, 4.068, 20.822], [2.781, 1.962, 18.694], [3.334, 8.262, 20.547], [5.066, 6.717, 20.883], [1.691, 1.456, 21.02], [9.804, 9.012, 18.842], [10.342, 3.872, 24.286], [1.578, 6.741, 21.094], [8.591, 2.578, 24.657], [8.72, 3.908, 20.387], [1.592, 1.208, 23.18], [5.141, 9.217, 20.779], [5.091, 7.83, 24.666], [3.343, 3.87, 24.283], [4.864, 6.395, 17.052], [5.094, 1.207, 23.18], [1.426, 9.196, 20.603], [3.008, 7.019, 18.89], [8.588, 9.284, 21.043], [3.341, 2.619, 22.697], [8.563, 0.152, 19.596], [4.91, 1.486, 20.8], [1.596, 5.018, 24.717], [3.342, 0.092, 22.894], [8.592, 6.464, 23.197], [1.591, 2.578, 24.651], [6.622, 6.998, 18.726], [1.619, 5.542, 19.493], [8.592, 10.274, 24.714], [10.343, 5.348, 22.905], [6.859, 8.019, 20.558], [10.341, 9.127, 24.293], [1.582, 0.245, 19.309], [8.548, 6.156, 16.96], [5.092, 2.576, 24.652], [10.335, 2.623, 22.699], [2.958, 7.072, 16.569], [5.093, 5.017, 24.716], [10.167, 7.941, 20.646], [10.333, 7.874, 22.711], [8.589, 7.831, 24.672], [10.247, 1.299, 19.178], [6.841, 2.621, 22.698], [0.589, 3.821, 18.544], [8.592, 1.211, 23.183], [6.893, 3.076, 20.46], [5.094, 6.459, 23.194], [6.844, 3.87, 24.285], [8.641, 1.478, 21.138], [6.943, 9.503, 19.087], [1.556, 4.048, 20.876], [5.305, 0.176, 19.221], [3.342, 9.126, 24.289], [6.844, 5.346, 22.902], [1.593, 10.273, 24.711], [10.317, 2.825, 20.59], [5.091, 10.273, 24.712], [1.589, 7.831, 24.664], [8.594, 5.019, 24.718], [5.129, 5.513, 19.148], [3.371, 2.928, 20.597], [6.842, 9.125, 24.292], [1.264, 2.254, 16.139], [1.592, 6.46, 23.194], [6.843, 0.093, 22.897], [3.34, 7.871, 22.709], [8.523, 6.774, 21.075], [0.439, 1.623, 12.261], [8.43, 3.116, 16.964], [7.26, 1.731, 13.023], [4.972, 7.264, 13.047], [0.66, 10.359, 14.24], [5.751, 8.654, 15.868], [2.881, 6.755, 14.628], [8.955, 1.25, 13.789], [6.364, 0.73, 14.396], [3.447, 1.167, 15.43], [9.728, 7.562, 17.453], [1.878, 0.189, 15.711], [6.48, 4.188, 18.784], [1.129, 10.403, 17.348], [3.319, 4.367, 18.958], [2.224, 5.071, 16.767], [2.009, 3.316, 17.46], [0.238, 4.874, 13.976], [10.42, 6.57, 19.036], [4.94, 10.321, 15.42], [5.245, 0.42, 17.174], [3.085, 9.181, 16.014], [3.405, 9.819, 19.126], [6.779, 7.254, 16.707]]}, "structure_after_r2SCAN": {"cell_angstrom": [10.5, 10.5, 30.0], "elements": "O Si Si Si O O O Si O O O Si Si O Si O Si Si Si O Si O O Si O O O Si Si O O O O O Si O O Si O O Si O O O O Si O O Si O O O O Si O Si O O O Si Si O O Si O O O O O O O O O O O O O O O Hf O O O Hf O O O Hf O O Hf O Hf O O O O Hf O O O Hf O O Hf O O Hf Hf Hf O O O Hf O Hf O O O O O Hf Hf Hf Hf O O O Hf Hf O O Hf O O O Hf Hf Hf O Hf O O O O Cs Ta O O O O O O O Ta Ta O O O O Ta Cs O Ta O O O Ta", "tags": "001111000001101110010001101001100011101001111100110101001111100011011110122121111112121212212111211222211221211221212212121221111222122211212221111111111111111111111111", "positions_angstrom": [[3.377, 3.662, 5.959], [4.443, 4.417, 6.943], [7.31, 6.612, 9.187], [9.961, 0.606, 12.905], [6.414, 6.871, 14.75], [2.228, 6.702, 11.874], [4.053, 10.207, 8.408], [3.452, 9.07, 7.405], [10.32, 10.194, 5.773], [0.429, 7.787, 7.056], [9.6, 4.135, 7.271], [3.289, 10.128, 12.074], [4.854, 0.296, 9.63], [0.727, 4.237, 5.316], [5.202, 4.544, 12.459], [4.463, 1.837, 9.85], [1.173, 7.848, 11.399], [1.226, 7.245, 8.405], [0.24, 4.218, 8.389], [3.863, 5.136, 13.169], [5.361, 7.169, 6.888], [0.87, 9.965, 8.228], [9.397, 2.346, 5.282], [8.742, 8.325, 11.616], [1.015, 1.263, 9.816], [4.699, 8.564, 6.501], [7.668, 2.626, 9.446], [9.644, 3.925, 5.684], [10.428, 0.563, 8.903], [9.284, 9.88, 12.015], [8.998, 0.284, 9.61], [4.219, 6.012, 6.82], [7.773, 5.666, 7.915], [6.551, 6.678, 5.896], [1.593, 1.927, 11.14], [4.83, 4.182, 10.932], [9.901, 3.967, 9.796], [0.819, 9.331, 6.728], [5.764, 3.264, 13.25], [2.749, 7.837, 8.243], [1.814, 3.294, 6.162], [8.136, 7.8, 10.092], [2.75, 1.151, 11.914], [3.896, 9.954, 13.51], [6.398, 5.624, 12.498], [3.394, 6.7, 13.058], [6.019, 4.172, 6.551], [0.948, 5.666, 8.501], [7.58, 1.054, 9.833], [6.402, 0.239, 9.113], [9.992, 1.498, 7.65], [10.156, 7.552, 12.016], [1.41, 1.772, 5.752], [3.892, 3.334, 9.935], [2.364, 9.515, 6.277], [7.235, 5.285, 6.406], [0.417, 8.003, 16.252], [2.355, 3.289, 10.587], [0.772, 7.816, 9.839], [8.306, 3.873, 10.328], [6.272, 7.088, 13.171], [4.112, 3.984, 8.468], [5.928, 7.349, 8.415], [10.37, 1.303, 6.068], [7.496, 8.016, 12.604], [8.152, 3.356, 11.863], [1.483, 3.366, 7.76], [7.056, 0.928, 11.398], [4.449, 9.938, 10.934], [7.522, 5.31, 10.205], [1.93, 9.236, 11.751], [8.346, 4.826, 5.289], [7.762, 9.05, 16.425], [2.776, 5.949, 22.6], [9.775, 0.698, 22.597], [6.472, 2.078, 18.867], [6.274, 8.476, 22.41], [4.508, 4.654, 20.548], [2.302, 2.509, 18.438], [2.802, 8.829, 20.263], [4.494, 7.314, 20.602], [1.129, 2.051, 20.728], [9.272, 9.573, 18.53], [9.776, 4.475, 23.986], [1.047, 7.323, 20.79], [8.024, 3.181, 24.357], [8.176, 4.485, 20.062], [1.025, 1.811, 22.88], [4.603, 9.809, 20.524], [4.524, 8.433, 24.366], [2.776, 4.473, 23.983], [4.414, 6.79, 16.834], [4.527, 1.81, 22.88], [0.875, 9.769, 20.317], [2.506, 7.563, 18.589], [8.056, 9.879, 20.739], [2.774, 3.222, 22.396], [8.017, 0.727, 19.287], [4.375, 2.079, 20.538], [1.029, 5.621, 24.417], [2.775, 0.695, 22.594], [8.025, 7.067, 22.897], [1.024, 3.181, 24.351], [6.126, 7.52, 18.512], [1.082, 6.117, 19.204], [8.026, 10.878, 24.414], [9.776, 5.951, 22.604], [6.321, 8.61, 20.292], [9.774, 9.73, 23.992], [1.052, 0.816, 19.056], [8.122, 6.664, 16.788], [4.525, 3.18, 24.352], [9.768, 3.226, 22.399], [2.558, 7.565, 16.322], [4.526, 5.62, 24.416], [9.622, 8.522, 20.352], [9.766, 8.478, 22.411], [8.023, 8.434, 24.372], [9.71, 1.855, 18.876], [6.274, 3.224, 22.397], [0.084, 4.363, 18.193], [8.025, 1.814, 22.882], [6.356, 3.632, 20.176], [4.528, 7.062, 22.894], [6.277, 4.473, 23.985], [8.077, 2.068, 20.826], [6.395, 10.061, 18.802], [0.994, 4.627, 20.565], [4.768, 0.748, 18.987], [2.775, 9.729, 23.989], [6.277, 5.949, 22.602], [1.026, 10.876, 24.411], [9.76, 3.399, 20.285], [4.524, 10.876, 24.412], [1.023, 8.434, 24.364], [8.027, 5.622, 24.418], [4.598, 6.058, 18.894], [2.827, 3.514, 20.326], [6.276, 9.728, 23.992], [0.998, 2.721, 15.827], [1.026, 7.064, 22.894], [6.276, 0.696, 22.597], [2.773, 8.474, 22.409], [7.979, 7.367, 20.777], [0.27, 1.83, 12.118], [7.777, 3.739, 16.606], [7.11, 1.932, 12.952], [4.758, 7.538, 12.702], [0.459, 10.56, 14.048], [5.277, 9.06, 15.808], [2.684, 7.199, 14.383], [8.788, 1.44, 13.691], [6.136, 0.926, 14.23], [3.12, 1.544, 14.996], [9.303, 8.122, 17.149], [1.53, 0.666, 15.512], [5.932, 4.725, 18.496], [0.653, 10.927, 17.096], [2.779, 4.924, 18.672], [1.779, 5.582, 16.434], [1.562, 3.87, 17.198], [0.257, 4.795, 13.59], [9.915, 7.149, 18.757], [4.589, 10.735, 15.242], [4.779, 0.976, 16.942], [2.704, 9.671, 15.898], [2.873, 10.387, 18.872], [6.356, 7.676, 16.532]]}, "run_times": ["melt and quench of 2 cells with the learned potential PET-MAD, 64 runs (168 atoms): 2,110 to 6,771 s each on 4 vCPUs (AMD EPYC, Intel Xeon).", "r²SCAN relaxation, 128 runs (168 atoms): 144 to 1,174 s each on 16 vCPUs (AMD EPYC, Intel Xeon).", "HSE06 single point, 4 runs (168 atoms): 467 to 1,101 s each on 16 vCPUs (AMD EPYC)."]}